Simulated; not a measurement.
{"formula": "PbF2", "space_group": "Fm-3m", "property": "sound speeds, the Debye temperature, and rough estimates of the thermal conductivity", "method": {"name": "Christoffel's equation for sound, starting from the crystal as relaxed in revPBE", "program": "dft", "run_in": "revPBE", "by_quantity": ["Debye temperature, longitudinal speed of sound, transverse speed of sound: revPBE, from the elastic constants"], "in_general": "The elastic constants, from strained cells in the ground state's own method, give the speeds and the Debye temperature. Cahill's model gives the conductivity of a glass, and Slack's formula a rough one for the crystal, with no scattering calculated and the anharmonicity guessed from Poisson's ratio. In our test on 51 measured crystals, with r²SCAN's elastic constants, Slack's was typically off by a factor of 2.6, either way. The ground state's own program gives the stresses. Our own scripts fit the elastic constants to them, and apply the published formulas."}, "values": {"longitudinal_sound_speed_of_a_polycrystal_in_km/s": 3.46, "shear_sound_speed_of_a_polycrystal_in_km/s": 1.7, "Debye_mean_of_the_sound_speeds_in_km/s": 1.91, "highest_sound_speed_in_any_direction_in_km/s": 3.62, "lowest_sound_speed_in_any_direction_in_km/s": 1.57, "acoustic_impedance_of_a_polycrystal_in_MRayl": 25.1, "Debye_temperature_from_the_elastic_constants_in_K": 214, "least_lattice_thermal_conductivity_at_300_K_by_Cahill's_model_in_W/(m_K)": 0.52, "lattice_thermal_conductivity_at_300_K_by_Slack's_formula_in_W/(m_K)": 2.5}, "structure": {"cell": {"a": 6.074}, "sites": [["Pb", "4a", 0, 0, 0], ["F", "8c", 0.25, 0.25, 0.25]], "relaxed_in": "revPBE", "starting_structure": "a measured one from the Crystallography Open Database"}, "notes_on_the_results": {"notes": ["Sound, from the elastic constants by the DFT code's revPBE: in a polycrystal 3.46 km/s lengthwise and 1.70 in shear, from a bulk modulus of 58.9 GPa, a shear modulus of 21.1 GPa and a density of 7.27 g/cm³. Its acoustic impedance is 25.1 MRayl.", "The three waves' speeds in km/s are 3.62, 1.57 and 1.57 along a. Over all directions they range from 1.57 to 3.62.", "Debye temperature: 214 K, from a mean speed of 1.91 km/s, which is over the single crystal's directions and weights the slowest waves most.", "Cahill's model gives 0.52 W/(m K) at 300 K for the conductivity that its lattice would have as a glass, which is roughly the least that it could have.", "Slack's formula gives 2.5 W/(m K) at 300 K, for 3 atoms in the primitive cell and a Grüneisen parameter of 2.05, which is only guessed from Poisson's ratio, 0.34. No scattering of phonons was calculated."]}, "run_times": {"this_calculation": ["revPBE relaxation in a fixed cell for the elastic constants, 2 runs (3 atoms, 7×7×7 k-mesh, 3 steps): 3 to 5 s each on 4 vCPUs (Intel Xeon)."]}}